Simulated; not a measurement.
{"formula": "Cs2AgF4", "space_group": "I4/mmm", "property": "electric field gradients and quadrupole couplings", "method": {"name": "r²SCAN", "program": "dft", "known_error": "In our tests on 74 crystals, none a known magnet or with a U, 83 quadrupole couplings lay typically 10% from the measured ones, but small ones can be far off, and in four salts with nearly degenerate d orbitals Fe's Mössbauer splittings were mostly 1.6 to 3 times too large."}, "notes": ["The gradients are for atoms at rest. Vzz is the tensor's principal value of largest size. A coupling is the size of eQVzz/h, for the isotope's tabulated quadrupole moment Q (Stone, IAEA, INDC(NDS)-0833, 2021). A site's number counts its element's sites in the structure's order.", "The gradients are those of the magnetic state, whose order, uneven filling of the orbitals or slight distortion can give a site a gradient or an asymmetry that the structure's symmetry forbids. Where it makes a site's atoms differ, the largest is given. An NQR line leaves out the hyperfine field of that order, which would split it.", "The remaining notes are on the crystal's structure and ground state.", "A real form can lie above another if it is made at high pressure or temperature. DFT can also misrank two forms, as r²SCAN puts rutile above anatase, and hcp Co above bcc.", "Without a U, r²SCAN can turn an insulating oxide or halide with moments into a metal.", "r²SCAN can give a metal moments that are too large, or that the real one lacks, and can choose the wrong order."], "caution": "Some of these results are doubtful; see the notes after them.", "structure": {"cell": {"a": 4.501, "c": 14.425}, "sites": [["Cs", "4e", 0, 0, 0.3564], ["Ag", "2a", 0, 0, 0], ["F", "4c", 0, 0.5, 0], ["F", "4e", 0, 0, 0.1485]], "relaxed_in": "r²SCAN", "starting_structure": "a calculated one from the Materials Project"}, "values": {"sites": {"Cs": {"Vzz_1e21_V_per_m2": -1.17, "asymmetry": 0.0, "Vzz_axis": "along c (towards a neighbouring F)", "isotope": "133Cs", "quadrupole_coupling_size_MHz": 0.097, "highest_NQR_line_MHz": 0.021}, "Ag": {"Vzz_1e21_V_per_m2": 6.8, "asymmetry": 0.0}, "F1": {"Vzz_1e21_V_per_m2": 12.1, "asymmetry": 0.03}, "F2": {"Vzz_1e21_V_per_m2": 9.74, "asymmetry": 0.0}}}, "ground_state": {"method": "r²SCAN", "program": "dft", "energy_above_hull_meV_per_atom": 12, "magnetic_order": "ferromagnetic", "kind_of_order_is_decided_in_this_method": false}, "notes_on_the_results": {"notes": ["At Ag, F1 and F2, a coarser mesh of k-points may change the gradient by up to a quarter, or by 0.04 × 10²¹ V/m² where it is small.", "The remaining notes are on the crystal's structure and ground state.", "The crystal lies 12 meV per atom above another structure of this formula, one from the Materials Project in space group Cmce.", "The magnetic order is undecided, since the lowest states are too close to rank with confidence.", "The Ag ions lie on a symmetry axis and, by a rough count from the net moment, may have their d level partly filled, and no run started from a Jahn–Teller distortion that alternates from ion to ion. So r²SCAN could have missed a gap that needs such a distortion, or an order of the orbitals or charges."]}, "run_times": {"this_property": ["r²SCAN single point with electric field gradients, 2 runs (7 atoms, spin-polarised): 14 s (1,200 k-points) and 29 s (2,700 k-points) on 16 vCPUs (AMD EPYC)."]}}